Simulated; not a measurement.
{"formula": "YFeGe", "space_group": "I4/mmm", "property": "orbital make-up of the electronic states", "method": {"name": "r²SCAN, with Löwdin's projections of the states", "program": "our DFT code", "known_error": "In our tests on 61 crystals, our DFT code and VASP agreed within 0.05 eV on a centre and 1 point on a share nine times in ten, but another choice of orbitals often changes a share by 10 to 60% of itself, and typically moves a centre by 0.1 eV, or by 0.3 for an early metal's d and 0.7 for a metal's p."}, "notes": ["Our DFT code projects the states on free atoms' orbitals, made orthogonal by Löwdin's method, and our own script averages over energy, so counts and shares are approximate.", "A shell's centre is the mean energy of the middle 80% of its filled states, over all its element's atoms, and its marks are the means around their 10% and 90% points. Its count includes its share of the bonds, so a formally empty shell has one too.", "Energies are from the Fermi level, and states are counted down to −12 eV, or −17 for Y 4d, Ge 4s and Ge 4p. A shell may have gaps between its marks, so its centre is a mean and needn't be a level. Weight in a distant band can pull a mark far out, and the centre too.", "Densities of states are of both spins, and are converged to about 5%, except beside narrow peaks and in dips. Those at the Fermi level are averaged over about 0.1 eV, so beside a steep edge they take in its tail.", "The rest of the states lies in shells that aren't named, such as most elements' outer s, or in no orbital, as between the atoms. Most metals' empty p shells aren't projected on, so their neighbours' counts and shares take in part of that weight.", "The d shell of Y is wide enough to take in part of the neighbours' states, so its weight in the filled states and at the Fermi level can be too high.", "The remaining notes are on the crystal's structure and ground state.", "r²SCAN puts the magnetic metals Cr, Fe and Co too low in energy beside many of their compounds, so one that has been made can seem unstable, most of all where that element is among its competing phases.", "r²SCAN can give a metal moments that are too large, or that the real one lacks, and can choose the wrong order."], "structure": {"cell": {"a": 3.951, "c": 14.582}, "sites": [["Y", "4e", 0, 0, 0.1675], ["Fe", "4c", 0, 0.5, 0], ["Ge", "4e", 0, 0, 0.3889]], "relaxed_in": "r²SCAN", "starting_structure": "a calculated one from the Alexandria database"}, "values": {"filled_shells": {"Y 4d": {"electrons_per_atom": 2.2, "centre_eV": -2.03, "lower_mark_eV": -6.6, "upper_mark_eV": -0.3}, "Fe 3d": {"electrons_per_atom": 6.7, "centre_eV": -2.68, "lower_mark_eV": -4.2, "upper_mark_eV": -0.6}, "Ge 4s": {"electrons_per_atom": 1.4, "centre_eV": -8.93, "lower_mark_eV": -10.2, "upper_mark_eV": -5.7}, "Ge 4p": {"electrons_per_atom": 3.3, "centre_eV": -2.79, "lower_mark_eV": -4.8, "upper_mark_eV": -0.9}}, "states_at_the_fermi_level_per_eV_per_atom": 0.55, "mean_states_per_eV_per_atom_in_ranges_from_the_fermi_level": {"−1.5 to 0 eV": 0.77, "−0.3 to 0 eV": 0.56, "0 to 0.3 eV": 0.56, "0 to 1.5 eV": 0.73}, "shares_at_the_fermi_level_percent": {"Fe 3d": 52, "Y 4d": 34, "Ge 4p": 7, "the rest": 7}, "states_at_the_fermi_level_per_eV_per_atom_of_its_element": {"Y 4d": 0.55, "Fe 3d": 0.85, "Ge 4s": 0.008, "Ge 4p": 0.12}}, "ground_state": {"method": "r²SCAN", "program": "our DFT code", "energy_above_hull_meV_per_atom": 125, "magnetic_order": "ferromagnetic"}, "notes_on_the_results": {"notes": ["Within 1.5 eV of the Fermi level the density of states, per eV and atom and averaged over about 0.1 eV, is highest (1.27) at −0.90 eV. It stays above half of that from −1.03 to −0.33 eV. Within 1.5 eV of the Fermi level it is lowest (0.27) at −1.20 eV.", "The remaining notes are on the crystal's structure and ground state.", "Another structure of this formula, one built by analogy with a form of ScFeGe, in space group P-62m, lies 18 meV per atom below the crystal."]}, "run_times": {"this_property": ["Our DFT code, r²SCAN single point with density of states (6 atoms, 9×9×9 k-mesh, 17×17×17 k-mesh for the density of states, spin-polarised): 33 s on 16 vCPUs (Intel Xeon)."]}}